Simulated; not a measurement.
{"formula": "YZn6Ga2", "space_group": "P4/mmm", "property": "electric field gradients and quadrupole couplings", "method": {"name": "r²SCAN", "program": "dft", "known_error": "In our tests on 74 crystals, 83 quadrupole couplings of various elements lay typically 10% from the measured ones, and within 25% four times in five, though small ones can be far off."}, "notes": ["The gradients are for atoms at rest. Vzz is the tensor's principal value of largest size. A coupling is the size of eQVzz/h, for the isotope's tabulated quadrupole moment Q (Stone, IAEA, INDC(NDS)-0833, 2021). A site's number counts its element's sites in the structure's order."], "caution": "Some of these results are doubtful; see the notes after them.", "values": {"sites": {"Y": {"Vzz_1e21_V_per_m2": 4.21, "asymmetry": 0.0}, "Zn1": {"Vzz_1e21_V_per_m2": -1.77, "asymmetry": 0.0, "isotope": "67Zn", "quadrupole_coupling_size_MHz": 5.22, "highest_NQR_line_MHz": 1.57}, "Zn2": {"Vzz_1e21_V_per_m2": 0.21, "asymmetry": 0.0, "isotope": "67Zn", "quadrupole_coupling_size_MHz": 0.606, "highest_NQR_line_MHz": 0.182}, "Zn3": {"Vzz_1e21_V_per_m2": 2.07, "asymmetry": 0.22, "isotope": "67Zn", "quadrupole_coupling_size_MHz": 6.11, "highest_NQR_line_MHz": 1.81}, "Ga": {"Vzz_1e21_V_per_m2": 2.92, "asymmetry": 0.0, "Vzz_axis": "along c (towards a neighbouring Ga)", "isotope": "69Ga", "quadrupole_coupling_size_MHz": 12.1, "highest_NQR_line_MHz": 6.03}}}, "structure": {"cell": {"a": 4.023, "c": 9.059}, "sites": [["Y", "1a", 0, 0, 0], ["Zn", "1b", 0, 0, 0.5], ["Zn", "1d", 0.5, 0.5, 0.5], ["Zn", "4i", 0, 0.5, 0.3019], ["Ga", "2h", 0.5, 0.5, 0.1349]], "relaxed_in": "r²SCAN", "starting_structure": "a calculated one from the Alexandria database"}, "ground_state": {"method": "r²SCAN", "program": "dft", "energy_above_hull_meV_per_atom": 48, "magnetic_order": "none"}, "notes_on_the_results": {"notes": ["By Löwdin's projections, Ga's p orbital along the axis of Vzz holds 0.97 electrons, and the two across it 1.07 each on average. These counts move charge from anions to cations, so they compare only between sites with like neighbours, and to about 0.03 electron. In our tests an imbalance of under 0.2 electron followed the gradient poorly.", "At Y, Zn1, Zn2 and Zn3, a coarser mesh of k-points may change the gradient by up to a quarter, or by 0.04 × 10²¹ V/m² where it is small."]}, "run_times": {"this_property": ["r²SCAN single point with electric field gradients (9 atoms, 2,700 k-points): 19 s on 16 vCPUs (AMD EPYC).", "r²SCAN single point with electric field gradients (9 atoms, 1,210 k-points): 32 s on 4 vCPUs (AMD EPYC).", "r²SCAN single point (9 atoms, 576 k-points): 27 s on 4 vCPUs (AMD EPYC).", "Together these used 9.0 vCPU-minutes."]}}